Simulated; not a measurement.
{"material": "amorphous SiO₂/largely crystalline HfO₂ with an oxide layer of 50% V and 50% Zr", "family": "dipole layers between amorphous silica and largely crystalline hafnia", "design": {"dopant": "V", "codopant": "Zr", "share": 50}, "added_cations_1e14_per_cm2": {"V": 3.63, "Zr": 3.63}, "method": "Learned potentials made this structure. NEP89 quenched the two films, and PET-MAD relaxed them, and then, with every mass set to 25 u, melted the middle of the stack at 5000 K, held it at 3200 K for 4.5 ps, cooled it to 1400 K in 9 ps and then to 100 K, and relaxed it. r²SCAN at 500 eV (PAW, Γ point, dipole correction) then relaxed it for up to 12 steps, towards 0.12 eV/Å. Atoms tagged 0 stayed where the potentials put them, and those tagged 2 moved as one body. The undoped stacks' and crystalline oxides' values were calculated beforehand in the DFT code, with the same PAW files. A threshold shift is the vacuum step of a blank, which is the same stack with a layer of HfO₂, less this stack's.", "check_against_measurements": "This method missed its check: for six elements, differences between mean shifts were 0.32 V off, where 0.25 was allowed and predicting no change gives 0.44. That supports a large change's direction, and not its size. The other quantities are unchecked. No measured shift was compared for V. No measured shift was compared for Zr.", "limits": "There is no silicon channel, gate metal or fixed charge, and the layer was put at the interface by hand. The potentials have no explicit long-range electrostatics. PET-MAD's energies favour large dipoles more than r²SCAN's do, so it probably exaggerates differences between layers. The slab's free faces can set its gap. The melt's height is fixed by an assumed volume for each oxide, which the added thickness mostly repeats.", "note": "This is one small glass. Its step scatters from glass to glass by 0.6 to 1.2 V, depending on the layer, so only the mean of many is a prediction. A state's shares are as the DFT code divides it among the atoms, and another division would give other shares.", "zero_of_the_shifts": "The blank only adds HfO₂ to HfO₂, which should shift nothing, yet its vacuum step lies 0.26 ± 0.05 V from that of the stack with no layer, for an unknown cause. So the zero of these shifts is unsure by about that much, and those from the blank were mostly more negative than the measured ones. This layer's mean shift is negative from the blank and positive from the stack with no layer, so the calculation doesn't show which way it moves a threshold.", "threshold_shift_of_all_cells_V": {"mean": -0.211, "standard_error": 0.069, "cells": 127, "mean_from_the_stack_with_no_layer": 0.052}, "r2SCAN": {"vacuum_step_hafnia_less_silica_eV": -1.366, "slab_gap_eV": 2.039, "highest_filled_state_shares": {"O": 0.96, "Si": 0.03, "Hf": 0.01, "V": 0.0, "Zr": 0.01}, "lowest_empty_state_shares": {"O": 0.25, "Si": 0.0, "Hf": 0.01, "V": 0.72, "Zr": 0.02}, "threshold_shift_V": -0.252, "largest_force_left_eV_per_angstrom": 0.063, "dopants": {"V": {"effective_coordination_number": 3.99, "oxygen_bond_angstrom": 1.732, "share_of_its_oxygens_on_Si": 0.12, "share_of_its_oxygens_on_Hf": 0.47}, "Zr": {"effective_coordination_number": 5.67, "oxygen_bond_angstrom": 2.107, "share_of_its_oxygens_on_Si": 0.29, "share_of_its_oxygens_on_Hf": 0.43}}, "Si_O_Si_bridges": 44, "oxygens_on_one_Si": 8, "O_O_bonds": 0}, "structure_from_the_learned_potentials": {"cell_angstrom": [10.5, 10.5, 30.0], "elements": "O O O O O O Si Si O Si Si O Si Si O O O Si O O O O O Si O Si O O O O O O Si O O Si Si Si O Si O O O O Si O O O Si O O Si Si Si O Si O O O Si O Si O O O Si O O O Si O O O Hf O Hf O O Hf O O O O O Hf Hf O O O O O O Hf O Hf O O O O Hf O O O O O O Hf Hf Hf Hf O O Hf O O O Hf Hf O O O Hf O O O Hf Hf Hf O Hf O O O Hf Hf O O Hf O O O O O Hf O O O O O O V Zr O O V O V Zr V O O O O Zr O O Zr O O O", "tags": "01001011010111000000111110000110010111011001010100001110001000111111111121122112221212221211211211112221111212112222212221212222212112111211211111111111111111111111111111", "positions_angstrom": [[6.141, 8.973, 7.681], [10.355, 3.83, 12.43], [9.391, 1.949, 9.441], [10.166, 5.298, 6.635], [0.824, 7.793, 10.298], [6.963, 2.756, 8.793], [8.348, 3.201, 9.532], [9.96, 0.269, 12.912], [1.742, 6.793, 5.863], [4.155, 8.809, 10.943], [8.683, 5.002, 7.241], [9.113, 0.226, 11.512], [9.004, 4.637, 12.004], [2.437, 10.411, 13.014], [5.403, 3.307, 6.836], [3.148, 7.397, 8.04], [1.824, 9.548, 8.364], [3.17, 6.574, 6.635], [3.683, 3.306, 8.813], [4.172, 9.455, 9.43], [5.455, 9.177, 11.854], [2.792, 2.147, 19.927], [9.494, 6.077, 11.389], [3.604, 3.258, 10.453], [4.23, 7.225, 10.602], [0.199, 6.823, 6.385], [8.494, 9.266, 6.957], [4.538, 7.1, 5.906], [6.724, 8.22, 5.386], [4.602, 2.198, 11.179], [2.132, 4.412, 13.545], [7.877, 6.436, 7.02], [0.592, 8.653, 8.951], [2.144, 3.034, 11.15], [10.077, 9.801, 9.434], [9.057, 0.404, 9.917], [0.501, 6.73, 11.467], [6.301, 8.807, 13.18], [7.638, 0.006, 9.195], [6.6, 5.936, 12.713], [2.044, 4.315, 16.467], [3.407, 5.007, 6.886], [8.854, 4.558, 8.814], [1.499, 5.492, 11.205], [5.357, 8.448, 6.324], [7.859, 4.983, 13.114], [4.016, 9.436, 6.666], [3.746, 0.822, 13.215], [8.147, 7.855, 6.175], [7.968, 3.675, 6.555], [6.979, 1.038, 6.848], [7.304, 10.127, 7.668], [4.799, 1.986, 12.792], [5.02, 5.845, 10.275], [7.385, 9.903, 13.516], [4.506, 4.257, 7.802], [0.11, 7.644, 7.787], [5.345, 5.358, 8.716], [5.197, 5.72, 13.48], [3.329, 9.028, 8.114], [9.567, 7.525, 5.407], [6.842, 2.643, 7.183], [8.176, 3.612, 11.06], [10.061, 9.462, 13.857], [2.877, 9.29, 11.874], [7.48, 0.954, 13.958], [4.094, 4.714, 10.932], [4.817, 6.362, 16.014], [6.412, 5.882, 11.091], [1.427, 4.153, 12.112], [0.781, 7.27, 12.97], [9.033, 1.385, 13.706], [10.311, 3.557, 24.613], [1.458, 0.542, 16.514], [1.404, 8.846, 20.067], [10.309, 10.248, 23.087], [5.06, 9.129, 22.8], [6.913, 5.014, 20.846], [5.039, 5.763, 19.953], [5.059, 6.407, 22.601], [5.06, 3.878, 22.791], [6.808, 3.558, 24.61], [2.394, 6.778, 15.396], [8.559, 9.133, 22.794], [4.714, 1.61, 20.536], [6.81, 4.996, 23.081], [10.312, 6.364, 24.552], [10.307, 1.114, 24.564], [6.826, 1.896, 20.656], [1.559, 9.128, 22.796], [9.138, 8.681, 19.761], [3.934, 7.668, 19.835], [1.559, 7.655, 24.184], [8.758, 1.61, 18.941], [3.012, 7.132, 17.219], [8.56, 3.883, 22.798], [3.466, 10.385, 21.034], [7.295, 7.464, 16.346], [4.987, 3.471, 19.542], [5.464, 9.164, 19.415], [5.067, 1.157, 22.603], [8.56, 6.41, 22.598], [3.307, 8.804, 24.614], [6.635, 9.858, 20.989], [8.983, 6.166, 18.666], [4.788, 8.476, 17.398], [7.364, 3.36, 19.542], [1.56, 2.409, 24.189], [8.367, 6.971, 20.414], [5.059, 7.657, 24.187], [7.108, 7.432, 13.063], [6.365, 1.678, 13.047], [10.312, 4.994, 23.081], [3.31, 6.361, 24.556], [1.564, 6.405, 22.598], [10.308, 8.805, 24.611], [3.31, 10.242, 23.086], [0.278, 8.769, 18.28], [6.809, 6.364, 24.555], [6.81, 8.806, 24.613], [8.561, 1.162, 22.603], [1.65, 0.466, 20.396], [1.562, 3.876, 22.794], [7.256, 9.958, 18.455], [3.311, 3.555, 24.611], [3.311, 4.994, 23.081], [8.559, 7.66, 24.183], [5.061, 2.41, 24.185], [3.312, 1.113, 24.556], [8.349, 0.241, 20.322], [1.556, 1.156, 22.606], [6.509, 7.35, 19.816], [10.126, 5.064, 15.116], [6.81, 10.248, 23.088], [8.143, 0.687, 17.226], [10.247, 0.21, 21.03], [3.74, 5.516, 18.325], [8.56, 2.41, 24.19], [0.361, 2.198, 15.82], [1.356, 6.853, 18.514], [6.814, 1.115, 24.563], [6.498, 5.068, 18.251], [4.902, 0.493, 18.987], [2.042, 6.974, 20.474], [9.857, 10.205, 16.901], [9.929, 4.332, 17.452], [7.006, 2.649, 17.591], [4.463, 3.199, 13.778], [9.341, 3.79, 20.064], [10.12, 7.55, 16.397], [10.368, 4.846, 19.29], [0.828, 8.132, 14.732], [1.065, 0.292, 18.501], [1.864, 8.936, 16.939], [6.293, 4.063, 16.876], [7.184, 1.023, 15.534], [0.456, 3.903, 16.05], [3.777, 4.828, 14.574], [5.68, 7.797, 16.04], [1.364, 4.134, 19.143], [10.496, 6.013, 20.689], [2.093, 9.866, 14.555], [2.81, 1.782, 17.102], [8.86, 6.022, 16.556], [4.654, 3.796, 16.446], [5.36, 8.662, 14.554], [3.191, 3.404, 18.248], [3.311, 5.378, 20.977], [7.355, 4.71, 15.755], [1.037, 0.656, 12.576]]}, "structure_after_r2SCAN": {"cell_angstrom": [10.5, 10.5, 30.0], "elements": "O O O O O O Si Si O Si Si O Si Si O O O Si O O O O O Si O Si O O O O O O Si O O Si Si Si O Si O O O O Si O O O Si O O Si Si Si O Si O O O Si O Si O O O Si O O O Si O O O Hf O Hf O O Hf O O O O O Hf Hf O O O O O O Hf O Hf O O O O Hf O O O O O O Hf Hf Hf Hf O O Hf O O O Hf Hf O O O Hf O O O Hf Hf Hf O Hf O O O Hf Hf O O Hf O O O O O Hf O O O O O O V Zr O O V O V Zr V O O O O Zr O O Zr O O O", "tags": "01001011010111000000111110000110010111011001010100001110001000111111111121122112221212221211211211112221111212112222212221212222212112111211211111111111111111111111111111", "positions_angstrom": [[6.141, 8.973, 7.681], [10.377, 3.768, 12.371], [9.391, 1.949, 9.441], [10.166, 5.298, 6.635], [0.898, 7.752, 10.256], [6.963, 2.756, 8.793], [8.349, 3.198, 9.521], [10.051, 0.362, 12.866], [1.742, 6.793, 5.863], [4.183, 8.812, 10.923], [8.683, 5.002, 7.241], [9.182, 0.295, 11.492], [9.053, 4.622, 11.951], [2.526, 10.527, 12.915], [5.403, 3.307, 6.836], [3.148, 7.397, 8.04], [1.824, 9.548, 8.364], [3.17, 6.574, 6.635], [3.683, 3.306, 8.813], [4.172, 9.455, 9.43], [5.511, 9.198, 11.764], [3.057, 2.178, 19.699], [9.598, 6.024, 11.307], [3.667, 3.273, 10.447], [4.23, 7.223, 10.614], [0.199, 6.823, 6.385], [8.494, 9.266, 6.957], [4.538, 7.1, 5.906], [6.724, 8.22, 5.386], [4.712, 2.198, 11.063], [2.005, 4.276, 13.734], [7.877, 6.436, 7.02], [0.592, 8.653, 8.951], [2.25, 3.035, 11.232], [10.077, 9.801, 9.434], [9.062, 0.412, 9.903], [0.578, 6.715, 11.447], [6.414, 8.867, 13.055], [7.638, 0.006, 9.195], [6.704, 6.021, 12.615], [2.384, 4.48, 16.26], [3.407, 5.007, 6.886], [8.854, 4.558, 8.814], [1.617, 5.478, 11.351], [5.357, 8.448, 6.324], [7.926, 5.04, 13.04], [4.016, 9.436, 6.666], [3.857, 0.901, 13.121], [8.147, 7.855, 6.175], [7.968, 3.675, 6.555], [6.979, 1.038, 6.848], [7.304, 10.127, 7.668], [4.892, 2.068, 12.682], [5.053, 5.867, 10.262], [7.471, 10.004, 13.309], [4.506, 4.257, 7.802], [0.11, 7.644, 7.787], [5.345, 5.358, 8.716], [5.305, 5.834, 13.384], [3.329, 9.028, 8.114], [9.567, 7.525, 5.407], [6.842, 2.643, 7.183], [8.178, 3.602, 11.049], [10.192, 9.554, 13.788], [2.921, 9.344, 11.838], [7.549, 1.012, 13.865], [4.165, 4.72, 10.938], [5.032, 6.433, 15.873], [6.483, 5.946, 11.002], [1.458, 4.102, 12.182], [0.817, 7.345, 12.902], [9.112, 1.455, 13.68], [10.56, 3.592, 24.343], [1.669, 0.644, 16.311], [1.666, 8.868, 19.822], [10.558, 10.283, 22.817], [5.309, 9.165, 22.53], [7.176, 5.081, 20.594], [5.278, 5.847, 19.742], [5.308, 6.443, 22.331], [5.309, 3.913, 22.521], [7.056, 3.594, 24.34], [2.62, 6.864, 15.164], [8.808, 9.168, 22.524], [5.0, 1.664, 20.269], [7.058, 5.032, 22.811], [10.561, 6.399, 24.282], [10.556, 1.15, 24.294], [7.093, 1.983, 20.416], [1.807, 9.163, 22.526], [9.396, 8.702, 19.52], [4.15, 7.713, 19.65], [1.808, 7.691, 23.914], [9.013, 1.672, 18.711], [3.223, 7.199, 17.016], [8.809, 3.918, 22.528], [3.778, 10.383, 20.738], [7.516, 7.553, 16.134], [5.244, 3.518, 19.278], [5.629, 9.217, 19.269], [5.316, 1.192, 22.333], [8.808, 6.445, 22.328], [3.555, 8.839, 24.344], [6.87, 9.951, 20.75], [9.177, 6.186, 18.394], [5.009, 8.547, 17.252], [7.622, 3.438, 19.294], [1.808, 2.444, 23.919], [8.612, 6.986, 20.138], [5.308, 7.692, 23.917], [7.252, 7.51, 12.931], [6.45, 1.825, 13.01], [10.56, 5.03, 22.811], [3.559, 6.396, 24.286], [1.813, 6.44, 22.328], [10.557, 8.84, 24.341], [3.558, 10.277, 22.816], [0.494, 8.842, 18.071], [7.058, 6.4, 24.285], [7.059, 8.841, 24.343], [8.809, 1.198, 22.333], [1.923, 0.483, 20.154], [1.81, 3.911, 22.524], [7.538, 10.006, 18.246], [3.56, 3.59, 24.341], [3.559, 5.029, 22.811], [8.808, 7.695, 23.913], [5.31, 2.446, 23.915], [3.561, 1.148, 24.286], [8.596, 0.303, 20.073], [1.804, 1.191, 22.336], [6.737, 7.433, 19.599], [10.305, 5.291, 14.801], [7.059, 10.283, 22.818], [8.357, 0.752, 17.022], [10.505, 0.232, 20.762], [3.986, 5.607, 18.126], [8.809, 2.445, 23.92], [0.672, 2.409, 15.512], [1.548, 6.881, 18.269], [7.063, 1.15, 24.293], [6.701, 5.145, 18.042], [5.212, 0.568, 18.717], [2.24, 6.978, 20.234], [10.12, 10.356, 16.666], [10.38, 4.525, 17.076], [7.307, 2.759, 17.327], [4.443, 3.353, 13.518], [9.606, 3.868, 19.693], [10.323, 7.698, 16.266], [10.648, 4.919, 18.923], [0.996, 8.236, 14.628], [1.327, 0.344, 18.284], [2.101, 8.991, 16.737], [6.523, 4.16, 16.662], [7.211, 0.976, 15.424], [0.894, 4.093, 15.499], [3.924, 4.933, 14.514], [5.902, 7.879, 15.899], [1.651, 4.202, 18.905], [10.726, 6.048, 20.412], [2.217, 9.997, 14.452], [3.012, 1.895, 16.88], [9.14, 6.081, 16.291], [4.893, 3.859, 16.182], [5.5, 8.741, 14.433], [3.444, 3.472, 18.051], [3.541, 5.398, 20.728], [7.575, 4.826, 15.56], [1.122, 0.777, 12.508]]}, "run_times": ["melt and quench of 2 cells with the learned potential PET-MAD, 64 runs (170 atoms): 2,926 to 6,431 s each on 4 vCPUs (AMD EPYC, Intel Xeon).", "r²SCAN relaxation, 128 runs (170 atoms): 110 to 1,240 s each on 16 vCPUs (AMD EPYC, Intel Xeon).", "HSE06 single point, 3 runs (170 atoms): 637 to 2,384 s each on 16 vCPUs (AMD EPYC, Intel Xeon)."]}